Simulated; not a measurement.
{"formula": "PuH2Cl6", "space_group": "C2/c", "property": "relaxed structure and formation energy", "method": {"name": "r²SCAN+rVV10", "program": "dft", "known_error": "On molecular and organic crystals with hydrogen in our tests, none with a Hubbard U, it put 14 formation energies 0.1 eV per atom below their measured enthalpies, and made volumes 5% too small, on average."}, "notes": ["A learned potential took the relaxation's first steps, and DFT finished it. No distortion of lower symmetry was looked for, except any that an order of spins or orbitals brings, so the crystal may be unstable against one.", "The values with spin–orbit coupling rest on a further run, with no atom moved and the spins started along c. All the others leave it out. With Pa to Cm we haven't tested the coupling's effect on the formation energy against measurement, and it can differ much between functionals and between programs.", "The hull is built from a list of measured and predicted phases of these elements, in the same method. Most of those were relaxed by a learned potential and then loosely by DFT, which in a few left the potential's cell as it was.", "In our tests the cohesive energies of Th to Cm missed by up to 1 eV per atom.", "The density takes Pu's mass number as 244.", "The formation energy leaves out zero-point energy, which matters with so much hydrogen.", "A label such as Cl1 counts that element's sites, in the structure's order.", "The formation energy is relative to distorted δ-Pu (not its usual form, antiferromagnetic in r²SCAN+rVV10, unlike the real metal), H₂ molecules and Cl₂ molecules.", "Our list of phases has no other structure of this formula, so none was compared.", "A partly filled 5f shell has several states in r²SCAN, and a calculation can end in one that is up to 0.1 eV per atom above the lowest, with another gap and another ranking of the magnetic orders.", "The moments on plutonium are the spins alone, without the orbital moment, which opposes the spin and is usually as large or larger. The real moments on plutonium, and their order, may be quite different, or they may vanish.", "Plutonium has no stable isotope, so this crystal is radioactive.", "r²SCAN+rVV10 can choose the wrong magnetic order, or give one to a crystal that really has none."], "caution": "Some of these results are doubtful; see the notes after them.", "structure": {"cell": {"a": 12.373, "b": 11.056, "c": 6.653, "beta": 98.67}, "sites": [["Pu", "4e", 0, 0.1093, 0.25], ["H", "8f", 0.1217, 0.4643, 0.7863], ["Cl", "8f", 0.1164, 0.0731, 0.615], ["Cl", "8f", 0.1272, 0.2583, 0.1344], ["Cl", "8f", 0.1297, 0.4111, 0.6163]], "relaxed_in": "r²SCAN+rVV10", "before_relaxation": {"source": "a calculated one from the Alexandria database", "space_group": "C2/c", "cell": {"a": 14.235, "b": 12.078, "c": 6.819, "beta": 95.31}, "sites": [["Pu", "4e", 0, 0.0942, 0.25], ["H", "8f", 0.1272, 0.475, 0.7711], ["Cl", "8f", 0.1011, 0.0671, 0.5981], ["Cl", "8f", 0.1088, 0.236, 0.1358], ["Cl", "8f", 0.1344, 0.4178, 0.6127]]}}, "values": {"formation_energy_eV_per_atom": -1.418, "energy_above_hull_meV_per_atom": 58, "cohesive_energy_eV_per_atom": 3.22, "band_gap_eV": 1.03, "gap_is_direct": false, "least_direct_gap_eV": 1.05, "density_g_per_cm3": 3.39, "volume_Å3_per_atom": 24.99, "magnetic_order": "ferromagnetic", "kind_of_order_is_decided_in_this_method": false, "net_moment_μB_per_formula_unit": 4.0, "formation_energy_with_spin_orbit_eV_per_atom": -1.43, "band_gap_with_spin_orbit_eV": 1.0, "dimensions_of_bonding": 1, "is_polar": false, "nearest_neighbours_Å": {"H–Cl": 1.29, "Pu–Cl": 2.48}, "neighbours": {"Pu": "6 Cl (2 at 2.48, 2 at 2.66 and 2 at 2.71 Å) [PuCl₆ octahedron, angles 80 to 97°]", "H": "1 Cl at 1.29 Å, facing 1 Cl at 2.58 Å (Cl–H···Cl 172°)", "Cl1": "2 Pu at 2.66 and 2.71 Å (100° apart)", "Cl2": "1 Pu at 2.48 Å", "Cl3": "1 H at 1.29 Å"}, "lowest_mixture_of_other_formulas": [{"formula": "PuCl4", "space_group": "C2/c", "share_of_atoms": 0.556, "formation_energy_eV_per_atom": -2.151, "structure_is_by_analogy": true}, {"formula": "HCl", "space_group": "Cmc2_1", "share_of_atoms": 0.444, "formation_energy_eV_per_atom": -0.632, "structure_is_from": "the Materials Project"}], "energy_above_that_mixture_meV_per_atom": 58}, "notes_on_the_results": {"notes": ["Through its 6 Cl, Pu shares edges with 2 Pu.", "The strongest bonds, judged by their lengths, form chains and separate HCl groups, and the shortest contact between those is H–Cl at 2.58 Å. That joins two of one kind of part, and not parts of different kinds. Between atoms other than H it is Cl–Cl at 3.62 Å.", "The magnetic order is undecided, since the lowest states are too close to rank with confidence.", "The magnetic order is in doubt, since the runs that ranked the orders may have filled the orbitals differently.", "The band gap is indirect, from the zone-boundary point k = (1, 0, 0) to Γ. Both edges of the gap belong to the majority spin. The least direct gap within one spin lies at Γ. r²SCAN puts the filled 5f levels of plutonium too high and the empty ones too low, so the real gap may be much wider than r²SCAN's, as it was by 1.5 to 2 eV in our tests of three dioxides. Here k is in the reciprocal axes of the conventional cell."]}, "run_times": {"relaxation_and_ground_state": ["The learned potential PET-OMat, first guess at the structure, which DFT may not use (18 atoms): 11 s on 4 vCPUs (AMD EPYC).", "r²SCAN+rVV10 single point, 22 runs (spin-polarised): from 27 s (18 atoms, 24 k-points, light settings) to 7.2 min (36 atoms, 54 k-points) on 16 vCPUs, summing to 54 min.", "r²SCAN+rVV10 relaxation, 5 runs (spin-polarised): from 4.5 min (36 atoms, 54 k-points, 2 steps) to 27 min (36 atoms, 12 k-points, 16 steps) on 16 vCPUs (Intel Xeon), summing to 64 min.", "r²SCAN+rVV10 relaxation (36 atoms, 54 k-points, spin-polarised, 10 steps): 20 min on 32 vCPUs (Intel Xeon).", "r²SCAN+rVV10 relaxation, with its SCF unconverged (36 atoms, 12 k-points, spin-polarised): 4.1 min on 16 vCPUs (Intel Xeon).", "r²SCAN+rVV10 single point with band energies, 3 runs (18 atoms, spin-polarised): from 68 s (18 k-points, bands at 14 k-points) to 2.0 min (90 k-points, bands at 45 k-points) on 16 vCPUs (Intel Xeon), summing to 4.9 min.", "r²SCAN+rVV10+SOC single point with band energies (18 atoms, 18 k-points, bands at 14 k-points): 3.4 min on 16 vCPUs (Intel Xeon).", "Together these used 45 vCPU-hours."]}}